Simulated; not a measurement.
{"formula": "Cs2Sb3O(PO4)3", "space_group": "P-1", "property": "lattice thermal conductivity", "of": {"temperature_K": 600}, "method": {"name": "the phonons' Boltzmann equation with three-phonon, four-phonon and isotope scattering, and wave-like tunnelling between branches, on forces from r²SCAN", "program": "The DFT code, phono3py 4.13 and FourPhonon 1.3, with our own scripts for the force constants", "known_error": "In our tests near 300 K, some in PBEsol, crystals that were too anharmonic for this method or had imaginary modes came out at 0.3 to 4 times the measured value."}, "notes": ["An element's sites are numbered in the order in which the structure lists them.", "Wavevectors q are in the reciprocal axes of the conventional cell.", "The values leave out spin–orbit coupling.", "The remaining notes are on the crystal's structure and ground state.", "The gap in r²SCAN is typically 20 to 30% too narrow, by our tests."], "caution": "Some of these results are doubtful; see the notes after them.", "structure": {"cell": {"a": 7.362, "b": 9.693, "c": 11.698, "alpha": 98.72, "beta": 105.05, "gamma": 109.04}, "sites": [["Cs", "2i", 0.0213, 0.1328, 0.2084], ["Cs", "2i", 0.3687, 0.6242, 0.5828], ["Sb", "2i", 0.0715, 0.4047, 0.8105], ["Sb", "2i", 0.3723, 0.1243, 0.6326], ["Sb", "2i", 0.4902, 0.7339, 0.9571], ["P", "2i", 0.0232, 0.2163, 0.5406], ["P", "2i", 0.3317, 0.5321, 0.1659], ["P", "2i", 0.3928, 0.9531, 0.1454], ["O", "2i", 0.0107, 0.3534, 0.6237], ["O", "2i", 0.0937, 0.1192, 0.6267], ["O", "2i", 0.1693, 0.535, 0.23], ["O", "2i", 0.1821, 0.2711, 0.4804], ["O", "2i", 0.193, 0.8765, 0.5479], ["O", "2i", 0.2457, 0.8886, 0.2095], ["O", "2i", 0.2469, 0.6104, 0.8159], ["O", "2i", 0.2675, 0.5621, 0.0398], ["O", "2i", 0.3329, 0.8695, 0.0092], ["O", "2i", 0.3493, 0.3797, 0.1606], ["O", "2i", 0.3947, 0.0532, 0.7867], ["O", "2i", 0.4295, 0.1218, 0.1533], ["O", "2i", 0.4612, 0.3428, 0.7514]], "relaxed_in": "r²SCAN", "starting_structure": "a measured one from the Crystallography Open Database"}, "values": {"conductivity_W_per_m_K": null}, "ground_state": {"method": "r²SCAN", "program": "dft", "energy_above_hull_meV_per_atom": 0, "magnetic_order": "none"}, "notes_on_the_results": {"notes": ["The conductivity isn't settled, since the calculation gives its phonons a mean width of 14.9% of their frequencies, which is too wide for the method, whose limit is 8%. That width may be the method's error, since the crystal has stiff bonds, with phonons up to 1174 cm⁻¹, and where such bonds swing, as in a molecular ion, this method can overstate four-phonon scattering. Without four-phonon scattering, whose calculated rates are unsure once they are so high, the mean width would be 6.3%. The fitted force constants give no imaginary phonon.", "The solution itself came to 0.61 W/(m K), as a mean over directions. That and the figures below may be far off, and count as no values. In our tests, crystals that were too anharmonic mostly came out at 0.4 to 0.9 times their measured conductivities, but CuI at 4 times. The force constants were fitted to the forces in 142 randomly displaced supercells, with Born charges found by perturbation theory with r²SCAN.", "By direction, the solution came to 0.57 W/(m K) along a, 0.65 along b and 0.55 along c, and its principal values are 0.51, 0.57 and 0.75. The lowest lies 32° from c.", "The heat capacity is 2.10 MJ/(m³ K). In displacements as large as classical thermal motion's, the cubic forces are 20% of the harmonic ones. The strongest bonds set that figure, which says little of a loosely held atom. Over all the modes, most of which carry little heat, the phonons' widths are on average 14.9% of their frequencies, and would be 6.3% without four-phonon scattering. Four-phonon collisions make 44% of the scattering of those that carry the heat.", "Half of the heat is carried by phonons below 28 cm⁻¹, and nine tenths below 494, in a spectrum that reaches 1174 and whose widest gap runs from 711 to 882. Half is carried by free paths of over 1.7 nm, in modes that hold 0.63% of the heat capacity. Half is carried by phonons that are faster than 1.5 km/s, and half by those that live longer than 1.3 ps. These medians follow whichever modes still carry the heat, so more scattering can raise them.", "By frequency, in steps of 100 cm⁻¹ from zero, the shares of the heat are 72, 8, 5, 3, 2, 1, 2, 1, 1 and 1%, with 4% above 1000. By branch, counted from the lowest at each wavevector, the first 6 carry 22, 25, 9, 1, 1 and 1%, and the other 120 together 41%.", "These are the 8 modes with the largest shares of the heat on this mesh of 105 wavevectors, each with its number of equivalent wavevectors, its frequency, speed and lifetime, and their joint share: branch 2 at q = (0, 1/5, 0), ×2, 17 cm⁻¹, 2.3 km/s, 7.5 ps, 6.5%; branch 2 at q = (1/7, 0, 0), ×2, 16 cm⁻¹, 2.2 km/s, 6.5 ps, 4.7%; branch 1 at q = (1/7, 0, −1/3), ×2, 15 cm⁻¹, 1.7 km/s, 5.5 ps, 3.4%; branch 3 at q = (1/7, 0, 0), ×2, 21 cm⁻¹, 2.5 km/s, 3.0 ps, 3.0%; branch 1 at q = (1/7, 0, 0), ×2, 12 cm⁻¹, 1.7 km/s, 6.3 ps, 2.9%; branch 2 at q = (1/7, −1/5, 0), ×2, 18 cm⁻¹, 2.1 km/s, 3.8 ps, 2.8%; branch 1 at q = (0, 1/5, 0), ×2, 14 cm⁻¹, 1.8 km/s, 4.2 ps, 2.2%; branch 1 at q = (0, 0, 1/3), ×2, 13 cm⁻¹, 1.6 km/s, 3.3 ps, 2.0%. The modes nearest Γ also stand for the longer waves that the mesh misses, so their shares, and those of the lowest frequencies, depend on the mesh. The four-phonon rates are sampled at random, so the lifetime and share of a mode that is scattered mostly that way can be far off.", "It would be 18% higher without four-phonon scattering, the same with one isotope of each element, and the same by relaxation times, which treat every collision as resisting the flow. Tunnelling between modes gives 83% of it, or 0.50 W/(m K), which is left out of the shares of the heat above. Our own correction for the longest sound waves, which phono3py's mesh samples poorly, gives 3% of the conductivity. In grains of 100 nm, whose walls scatter every phonon, it is 0.60 W/(m K), or 98% as much. That includes 0.50 W/(m K) of tunnelling, which was calculated again with the walls' scattering added to the modes' widths. Of the heat in those grains, tunnelling aside, half is carried below 29 cm⁻¹ and nine tenths below 529, and the lowest three branches carry 54%. With tunnelling, the conductivity within such a grain is 0.56 W/(m K) along a, 0.64 along b and 0.55 along c. Tunnelling isn't calculated again for the mean values without four-phonon scattering and with one isotope of each element, but is held at 0.50 W/(m K).", "By the fitted force constants, the lowest optical mode at Γ is 37 cm⁻¹, with 74% of its kinetic energy on Cs (68% on Cs1), 13% on Sb and 10% on O; and the lowest mode of the waves that double the cell, at q = (1/2, 0, 1/2), is 16 cm⁻¹, with 39% of its kinetic energy on Sb (21% on Sb2 and 17% on Sb3), 26% on O, 22% on Cs (21% on Cs2) and 12% on P. Under 40 cm⁻¹ the fit can be off by tens of cm⁻¹, and can hide a weak instability. A mode can be low because its atoms are heavy, so these shares needn't show which atom is held most loosely.", "At 600 K its phonons are strongly damped. Heat then also shifts their frequencies, which is left out, and can change the value by a third or more. The widths and the four-phonon share may be too high, and the conductivity too low, since the crystal has stiff bonds, with phonons up to 1174 cm⁻¹, and where such bonds swing, as in a molecular ion, this method can overstate four-phonon scattering.", "In its harmonic spectrum, by frozen waves, a mode at Γ or on the zone's boundary is too soft, beside the calculation's noise, to be sure of its frequency or that it's real."]}, "run_times": {"this_property": ["Drawing of randomly displaced supercells: 10 s on 4 vCPUs (AMD EPYC).", "r²SCAN single point, 146 runs: from 7 s (126 atoms, 1 k-point) to 54 s (210 atoms, 4 k-points) on 16 vCPUs, summing to 43 min.", "r²SCAN DFPT permittivity and Born charges with their ground state (42 atoms, 18 k-points, further k-points of its own for the field's response): 1.8 min on 16 vCPUs (Intel Xeon).", "phono3py and FourPhonon, phonon Boltzmann transport with three-phonon scattering and randomly sampled four-phonon processes, after a fit of force constants to given forces (42 atoms, 105 three-phonon q-points): 57 min on 16 vCPUs (Intel Xeon).", "Together these used 27 vCPU-hours."]}}